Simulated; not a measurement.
{"fragment": "Ni(iPr-dad)2", "formula": "NiC16H32N4", "covered_by": "N(CH3)2*, 2 in the cell, or 1.3 a nm²", "abbreviations": {"iPr-dad": "1,4-diisopropyl-1,4-diazabutadiene, C8H16N2"}, "face": "NiSi(111)", "about": "Part of a network of reactions for the thermal atomic layer deposition of NiSi on itself. The slab was cut from the crystal at rev-vdW-DF2's lattice (a = 5.156, b = 3.364, c = 5.600 Å), and is 8.2 Å thick, with its lowest 57% of atoms held and Ni and Si outermost. In rev-vdW-DF2 it had the lowest surface energy, by only 1 to 3%, of 39 endings of 9 low-index faces that aren't polar, each in its smallest cell, at chemical potentials midway between those of the film's equilibria with its two neighbouring solids. In rev-vdW-DF2's tests of this slab with Cl, CO and an adatom, a finer k-mesh than the energies' moved an energy of adsorption by up to 0.01 eV (0.8%), a wider cell (where the site was the same) by 0.009 eV (0.7%), and more held layers by 0.03 eV (2.3%), where the percentages are of those energies' mean size.", "method": "Plane-wave PAW DFT in our DFT code. rev-vdW-DF2 made the structures and vibrations, from starts that learned potentials proposed, and r²SCAN+rVV10, optB88-vdW and RPBE are single points on those structures. optB88-vdW is close kin to rev-vdW-DF2, so their agreement shows little. RPBE has no dispersion, so it binds large fragments too weakly, to the slab and to each other. A star marks what is adsorbed. Energies are electronic, with no zero-point energy unless they say so. PET-MAD ran with D3 dispersion. The slab is Ni56Si64, with its lowest 68 atoms held, in a cell of 1.54 nm² by 30 Å, with a dipole correction. Its k-mesh is 2×2 shifted for structures and 3×3 shifted for energies, which are extrapolated from a Gaussian smearing of 0.2 eV. Each energy had a search for lower electronic states. rev-vdW-DF2's also tested for a magnet, and the other methods have spin only where it found one. In a bond or a structure the slab's atoms are marked (s) and the layer's (l), and z is from the slab's highest atom under the layer alone. Atoms count as bonded within 1.22 times the sum of their covalent radii plus 0.1 Å, and hollows of different stacking aren't told apart. Wavenumbers are with the slab held still, so by the reduced mass the stretch of a bond to one of its atoms is too low, by up to about half where that atom is much the lighter. The layer is held still too, so the stretch of a heavy atom's bond to one of its light atoms can be several times too low. The layer's copies are spectators, and whatever the equation names is added to them. Every structure has that same count, which stay whole on the slab but are arranged anew, and its energy is taken against the layer alone, as its own search arranged it, which needn't be the lowest way. What is added can squeeze the spectators into the rest of a small cell, which can cost more than on a wide face at this coverage. Only a metal atom that is added, bare or in a complex, may bond to spectators, and not if one of its ligands is their like. Any other bond to one counts as another species, and so as another step. Whether such a layer would form, or last at a process's temperature, isn't tested here.", "the_layer_alone_in_rev-vdW-DF2": {"copies_by_their_bonds": {"N to 1 Si": 2}}, "known_errors": ["Against 9 binding energies of H, O and small molecules on Ru, Rh and Ir, derived from measurements, the mean absolute error was 0.33 eV (29% of the mean size) in rev-vdW-DF2, 0.49 (43%) in r²SCAN+rVV10, 0.33 (29%) in optB88-vdW and 0.29 (25%) in RPBE. In rev-vdW-DF2, all of them were too strong. RPBE's error is mostly that of NH₃ and two alkanes, which it binds too weakly or not at all. In rev-vdW-DF2, 7 differences between them of over 0.2 eV (0.61 on average) were 25% off, and 100% had the right sign. So rev-vdW-DF2 missed our pass mark (0.2 eV and 25%, with differences under 50% off and 85% right in sign). Trends between faces are barely tested. No measured case had a halogen, a precursor or a large ligand, or was on Mo or a compound.", "In all 26 whole reactions that were checked against tabulated enthalpies (of metal halides, carbonyls and RuO₄), all four methods put the way from the gaseous precursor to the film too far uphill, by a mean 1.6 to 1.9 eV a molecule (47% to 57% of the mean size). Their spread doesn't show this error, and how it's shared among the steps is unknown.", "That check is of clean faces. Among spectators only two values were checked, water's binding among O on Ru and CO's barrier to burning among O on Rh (with 0.44 of a layer, against the measured 0.5), and the mean absolute error was 0.18 eV (20% of the mean size) in rev-vdW-DF2, 0.33 (37%) in r²SCAN+rVV10, 0.18 (21%) in optB88-vdW and 0.27 (30%) in RPBE. These are too few for a pass.", "A lower arrangement may exist. A fragment that is no step's reactant has seldom had such a start.", "Of 161 random states and tops on covered faces, a search twice as long from another seed found one lower by over 0.1 eV for 29 (18%), by 1.12 eV at most, and only a higher one for 25. It found one for 1 of the 2 that had none.", "In 14 random cases with no spin in the narrower cells, VASP's r²SCAN+rVV10 gave the saddles' heights over their two ends within 0.008 eV of this program's on average (1.0% of their mean size), and 0.04 eV at worst."], "search": "The learned potential PET-MAD relaxed 56 starts, and then 32 changes to the lowest. The starts brought the free molecule down onto the layer or into a hole in it, or took its poses from the clean face, so a lower form may lie behind a barrier. Another learned potential relaxed the lowest again. DFT relaxed 3 of the proposed structures.", "reaction": "Ni(iPr-dad)2(g) → Ni(iPr-dad)2*", "its_energy_eV": {"covered": {"rev-vdW-DF2": -1.68, "r²SCAN+rVV10": -1.88, "optB88-vdW": -1.97, "RPBE": 0.63, "range": "2.60 eV, 169% of their mean size (0.29 eV without RPBE)", "signs": "differ, but only by RPBE's"}, "clean": {"rev-vdW-DF2": -2.2, "r²SCAN+rVV10": -2.5, "optB88-vdW": -2.4, "RPBE": 0.35}}, "in_rev-vdW-DF2": {"bonded": "C to 1 Si", "bonded_on_the_clean_face": "Ni to 1 Si; N to 1 Si (×2); C to 1 Si", "bonds_to_the_slab_Å": {"C13–Si(s)": [2.1]}, "own_bonds_Å": {"C2–C6": 1.54, "C6–C8": 1.52, "Ni1–N12": 1.83, "C6–N12": 1.46, "N12–C13": 1.41, "C13–C15": 1.45, "Ni1–N17": 1.93, "C15–N17": 1.3, "N17–C18": 1.48, "C18–C20": 1.53, "C18–C24": 1.53, "C28–C32": 1.53, "C32–C34": 1.53, "Ni1–N38": 1.86, "C32–N38": 1.47, "N38–C39": 1.33, "C39–C41": 1.4, "Ni1–N43": 1.88, "C41–N43": 1.33, "N43–C44": 1.47, "C44–C46": 1.53, "C44–C50": 1.53}, "bader_charge_e": -0.11, "bader_charges_e": {"Ni1": 0.91, "C2": 0.02, "C6": 0.34, "C8": 0.02, "N12": -0.97, "C13": -0.04, "C15": 0.56, "N17": -1.1, "C18": 0.34, "C20": 0.02, "C24": 0.01, "C28": 0.01, "C32": 0.34, "C34": 0.02, "N38": -1.04, "C39": 0.47, "C41": 0.47, "N43": -1.05, "C44": 0.36, "C46": 0.03, "C50": 0.02}, "work_function_eV": {"the_layer_alone": 4.3, "with_it": 3.27}, "wavenumbers_cm-1": "32 39 44 52 57 58 66 69 75 80 92 94 100 117 125 140 151 155 174 195 222 224 226 243 246 247 252 258 260 278 282 291 295 308 312 364 383 397 403 427 448 454 471 497 505 519 544 550 587 600 623 684 689 744 826 831 836 837 853 859 881 902 906 907 909 921 922 923 929 944 951 1002 1021 1034 1061 1085 1092 1102 1104 1107 1108 1123 1134 1147 1149 1154 1160 1169 1220 1257 1272 1287 1289 1296 1297 1312 1328 1332 1334 1338 1344 1345 1351 1356 1359 1365 1366 1387 1416 1419 1420 1424 1426 1427 1432 1433 1435 1438 1441 1445 1446 1451 1452 1456 1465 1481 1544 2816 2833 2923 2924 2926 2929 2930 2933 2938 2945 2947 2958 2964 2987 2993 2997 2999 3000 3002 3004 3005 3008 3008 3016 3017 3018 3018 3020 3026 3041 3071 3093", "to_the_nearest_spectators_Å": ["H23–H(l) 2.29", "H22–H(l) 2.44"], "structure_Å": "Ni1 0.00 0.00 4.10; C2 3.56 0.29 3.89; H3 3.18 0.07 4.90; H4 3.57 1.38 3.75; H5 4.59 -0.08 3.81; C6 2.67 -0.39 2.84; H7 3.11 -0.20 1.84; C8 2.63 -1.90 3.06; H9 2.04 -2.40 2.27; H10 2.20 -2.14 4.04; H11 3.66 -2.30 3.02; N12 1.34 0.22 2.87; C13 1.16 1.30 1.99; H14 2.08 1.89 1.79; C15 0.05 2.13 2.41; H16 -0.17 3.08 1.90; N17 -0.65 1.68 3.41; C18 -1.82 2.42 3.93; H19 -1.74 2.36 5.02; C20 -3.09 1.66 3.52; H21 -3.22 1.71 2.43; H22 -3.97 2.11 4.00; H23 -3.01 0.61 3.82; C24 -1.88 3.89 3.53; H25 -0.95 4.42 3.78; H26 -2.08 4.03 2.45; H27 -2.71 4.37 4.07; C28 -0.09 -4.18 3.65; H29 -0.17 -4.80 2.74; H30 0.98 -4.13 3.93; H31 -0.64 -4.69 4.46; C32 -0.67 -2.79 3.36; H33 -0.20 -2.40 2.44; C34 -2.17 -2.87 3.12; H35 -2.39 -3.56 2.29; H36 -2.69 -3.23 4.03; H37 -2.58 -1.88 2.85; N38 -0.40 -1.79 4.41; C39 -0.57 -2.11 5.69; H40 -0.78 -3.13 6.02; C41 -0.48 -1.01 6.56; H42 -0.57 -1.10 7.65; N43 -0.26 0.15 5.95; C44 -0.05 1.37 6.75; H45 0.03 2.19 6.03; C46 1.29 1.29 7.51; H47 2.11 1.10 6.81; H48 1.27 0.49 8.26; H49 1.48 2.24 8.03; C50 -1.22 1.65 7.70; H51 -1.09 2.64 8.17; H52 -1.28 0.90 8.50; H53 -2.17 1.65 7.15; Si(s) 0.95 0.72 -0.02; H(l) -4.77 -0.77 3.31; H(l) -6.20 2.95 3.49"}, "run_times": ["a search for a fragment's layers with the learned potential PET-MAD (228 atoms): 10,190 s on 16 vCPUs (Intel Xeon).", "anneals by molecular dynamics, and relaxations with a learned potential, and not DFT (138 atoms): 122 s on one shared H100.", "relaxations with a learned potential, and not DFT, 2 runs (138 to 191 atoms): 2 to 3 s each on one shared H100.", "rev-vdW-DF2 relaxation of a slab in our DFT code, 7 runs (138 to 191 atoms): 197 to 2,438 s each on 16 vCPUs (AMD EPYC, Intel Xeon).", "rev-vdW-DF2 single point on a slab in our DFT code, with a search for lower electronic states, 4 runs (138 to 191 atoms): 89 to 1,428 s each on 16 vCPUs (AMD EPYC, Intel Xeon).", "a search for a fragment's poses with the learned potential PET-MAD (173 atoms): 2,710 s on 16 vCPUs (Intel Xeon).", "a search for a fragment's poses among spectators with the learned potential PET-MAD (191 atoms): 1,141 s on 16 vCPUs (Intel Xeon).", "r²SCAN+rVV10 single point on a slab in our DFT code, with a search for lower electronic states, 2 runs (138 to 191 atoms): 282 to 583 s each on 16 vCPUs (AMD EPYC, Intel Xeon).", "optB88-vdW single point on a slab in our DFT code, with a search for lower electronic states, 2 runs (138 to 191 atoms): 162 to 174 s each on 16 vCPUs (Intel Xeon).", "RPBE single point on a slab in our DFT code, with a search for lower electronic states, 2 runs (138 to 191 atoms): 86 to 97 s each on 16 vCPUs (AMD EPYC).", "rev-vdW-DF2 force constants of an adsorbate by finite differences in our DFT code, 9 runs (191 atoms): 1,153 to 1,956 s each on 16 vCPUs (AMD EPYC, Intel Xeon)."]}